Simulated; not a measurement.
{"formula": "Ba3AgSi2O8", "space_group": "C2/m", "property": "Bader charges", "method": {"name": "r²SCAN, with Bader's analysis of the density", "program": "our DFT code", "known_error": "In our tests on over 100 crystals, our DFT code's and VASP's mean charges of an element differed by 0.01 e in the median, and by about 0.3 e at most, in perchlorates, where our DFT code's match a calculation with all the electrons."}, "notes": ["Sites are numbered by element in the order of the structure's list, and are given only where an element's atoms differ by 0.05 e or more.", "A Bader charge is not an oxidation state: in a salt it's usually smaller, and in an alloy it also counts how the atoms share the space.", "Our own script averages the atoms' charges, and gives any maximum of the density on a bond between two like atoms of a non-metal or metalloid to those atoms.", "The remaining notes are on the crystal's structure and ground state.", "r²SCAN can choose the wrong magnetic order, or give one to a crystal that really has none."], "caution": "The crystal's structure or ground state is in some doubt; see the notes after the results.", "structure": {"cell": {"a": 9.765, "b": 5.83, "c": 7.423, "beta": 93.25}, "sites": [["Ag", "2a", 0, 0, 0], ["Ba", "2c", 0, 0, 0.5], ["Ba", "4i", 0.3389, 0, 0.8323], ["Si", "4i", 0.3257, 0, 0.2794], ["O", "4i", 0.162, 0, 0.205], ["O", "4i", 0.3289, 0, 0.4956], ["O", "8j", 0.1015, 0.2727, 0.803]], "relaxed_in": "r²SCAN", "starting_structure": "a calculated one from the Alexandria database"}, "values": {"mean_charges_e": {"Ag": 1.03, "Ba": 1.62, "Si": 3.28, "O": -1.56}, "charges_of_unlike_sites_e": {"Ba1": 1.66, "Ba2": 1.6, "O1": -1.48, "O2": -1.58, "O3": -1.58}, "mean_basin_volumes_Å3": {"Ag": 14.6, "Ba": 23.2, "Si": 2.8, "O": 15.1}}, "ground_state": {"method": "r²SCAN", "program": "our DFT code", "energy_above_hull_meV_per_atom": 65, "magnetic_order": "antiferromagnetic"}, "notes_on_the_results": {"notes": ["The remaining notes are on the crystal's structure and ground state.", "The crystal's relaxation began in space group P-3m1 with 14 atoms in the primitive cell, and didn't keep that symmetry.", "Without a U, the gap in r²SCAN of a compound with moments on an open d shell can be several times too narrow."]}, "run_times": {"this_property": ["Our DFT code, r²SCAN single point with Bader charges (28 atoms, 96 k-points, spin-polarised): 47 s on 16 vCPUs (AMD EPYC)."]}}